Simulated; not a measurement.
{"formula": "Ca3Mg2Sb4", "space_group": "C2/m", "property": "plasma frequency and Fermi velocity", "method": {"name": "r²SCAN+rVV10", "program": "The DFT code and BoltzTraP2 26.3.1", "known_error": "In our tests on 28 metals, its plasma frequencies missed the measured ones by 13% in the median and were mostly too high, most of all in the magnets Fe and FeSn, at 1.7 and 2.6 times the measured."}, "notes": ["BoltzTraP2 interpolated the bands from 5193 irreducible k-points. The sums over the Fermi surface are at 300 K, without spin–orbit coupling. The plasma frequency is Drude's, unscreened. All electrons are taken to have one mean free path λ, which isn't calculated. Correlations that make electrons heavier are left out."], "caution": "Some of these results are doubtful; see the notes after them.", "values": {"plasma_frequency_eV": 1.37, "rms_fermi_velocity_1e5_m_per_s": 4.06, "resistivity_times_mean_free_path_1e-16_ohm_m2": 115, "lowest_plasma_frequency_eV": 0.71, "highest_plasma_frequency_eV": 1.77, "resistivity_times_mean_free_path_along_best_axis_1e-16_ohm_m2": 74.9, "resistivity_times_mean_free_path_along_worst_axis_1e-16_ohm_m2": 305}, "structure": {"cell": {"a": 16.514, "b": 4.586, "c": 7.404, "beta": 112.9}, "sites": [["Ca", "2a", 0, 0, 0], ["Ca", "4i", 0.1397, 0, 0.5637], ["Mg", "4i", 0.3259, 0, 0.019], ["Sb", "4i", 0.212, 0, 0.2247], ["Sb", "4i", 0.4971, 0, 0.6913]], "relaxed_in": "r²SCAN+rVV10", "starting_structure": "a calculated one from the Alexandria database"}, "ground_state": {"method": "r²SCAN+rVV10", "program": "dft", "energy_above_hull_meV_per_atom": 50, "magnetic_order": "none"}, "notes_on_the_results": {"notes": ["The plasma frequency is 1.77 eV along c, 1.42 along b and 0.71 normal to the bc plane, with a root mean square of 1.37. On their own k-mesh, these sums have 0.13 states per eV and atom at the Fermi level.", "The resistivity times λ is 74.9 × 10⁻¹⁶ Ω m² along c, 105 along b and 305 normal to the bc plane, with a harmonic mean of 115.", "In this method it has few carriers, whose number rests on a slight overlap of the bands, so these figures are only rough."]}, "run_times": {"this_property": ["r²SCAN+rVV10 single point with band energies, 10 runs (9 atoms, 200 k-points): from 14 s (bands at 86 k-points) to 54 s (bands at 2,596 k-points) on 16 vCPUs (AMD EPYC), summing to 4.2 min.", "BoltzTraP2, band interpolation and Boltzmann transport, 4 runs (9 atoms, 5 bands): from 2 s (86 irreducible k-points) to 10 s (1,690 irreducible k-points) on 4 vCPUs (Intel Xeon), summing to 18 s.", "BoltzTraP2, band interpolation and Boltzmann transport (9 atoms, 5 bands, 5,193 irreducible k-points): 62 s on 32 vCPUs (AMD EPYC).", "Together these used 1.7 vCPU-hours."]}}